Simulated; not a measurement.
{"formula": "C7H5AgN2", "space_group": "P2_1/c", "property": "electric field gradients and quadrupole couplings", "method": {"name": "r²SCAN+rVV10", "program": "dft", "known_error": "In our tests on 74 crystals, 83 quadrupole couplings of various elements lay typically 10% from the measured ones, and within 25% four times in five, though small ones can be far off."}, "notes": ["The gradients are for atoms at rest. Vzz is the tensor's principal value of largest size. A coupling is the size of eQVzz/h, for the isotope's tabulated quadrupole moment Q (Stone, IAEA, INDC(NDS)-0833, 2021). A site's number counts its element's sites in the structure's order.", "Our tests had no ²H, and no ¹⁴N in a molecule. Where water or a CH₃, NH₃ or NH₄ group turns, a measured coupling is an average, and can be far smaller.", "The remaining notes are on the crystal's structure and ground state.", "The gap in r²SCAN+rVV10 is typically 20 to 30% too narrow, by our tests."], "values": {"sites": {"Ag": {"Vzz_1e21_V_per_m2": -26.6, "asymmetry": 0.06}, "C1": {"Vzz_1e21_V_per_m2": 2.33, "asymmetry": 0.16}, "C2": {"Vzz_1e21_V_per_m2": 2.49, "asymmetry": 0.23}, "C3": {"Vzz_1e21_V_per_m2": -2.27, "asymmetry": 0.32}, "C4": {"Vzz_1e21_V_per_m2": 2.6, "asymmetry": 0.08}, "C5": {"Vzz_1e21_V_per_m2": 2.25, "asymmetry": 0.3}, "C6": {"Vzz_1e21_V_per_m2": -2.27, "asymmetry": 0.36}, "C7": {"Vzz_1e21_V_per_m2": -1.97, "asymmetry": 0.77}, "N1": {"Vzz_1e21_V_per_m2": 3.81, "asymmetry": 0.72, "Vzz_axis": "at 39° to its shortest bond (to C)", "isotope": "14N", "quadrupole_coupling_size_MHz": 1.88, "highest_NQR_line_MHz": 1.75}, "N2": {"Vzz_1e21_V_per_m2": 3.86, "asymmetry": 0.53, "Vzz_axis": "at 40° to its shortest bond (to C)", "isotope": "14N", "quadrupole_coupling_size_MHz": 1.91, "highest_NQR_line_MHz": 1.68}, "H1": {"Vzz_1e21_V_per_m2": 2.85, "asymmetry": 0.07, "isotope": "2H", "quadrupole_coupling_size_MHz": 0.197, "highest_NQR_line_MHz": 0.151}, "H2": {"Vzz_1e21_V_per_m2": 2.9, "asymmetry": 0.06, "isotope": "2H", "quadrupole_coupling_size_MHz": 0.2, "highest_NQR_line_MHz": 0.153}, "H3": {"Vzz_1e21_V_per_m2": 2.85, "asymmetry": 0.07, "isotope": "2H", "quadrupole_coupling_size_MHz": 0.197, "highest_NQR_line_MHz": 0.151}, "H4": {"Vzz_1e21_V_per_m2": 2.92, "asymmetry": 0.06, "isotope": "2H", "quadrupole_coupling_size_MHz": 0.202, "highest_NQR_line_MHz": 0.155}, "H5": {"Vzz_1e21_V_per_m2": 2.89, "asymmetry": 0.09, "isotope": "2H", "quadrupole_coupling_size_MHz": 0.2, "highest_NQR_line_MHz": 0.154}}}, "structure": {"cell": {"a": 4.359, "b": 12.323, "c": 11.446, "beta": 105.09}, "sites": [["Ag", "4e", 0.1032, 0.2358, 0.0921], ["C", "4e", 0.0567, 0.014, 0.3374], ["C", "4e", 0.1092, 0.0358, 0.8755], ["C", "4e", 0.1212, 0.6168, 0.6492], ["C", "4e", 0.1375, 0.5297, 0.2804], ["C", "4e", 0.2879, 0.5664, 0.8625], ["C", "4e", 0.3209, 0.6312, 0.7666], ["C", "4e", 0.4415, 0.7507, 0.1475], ["N", "4e", 0.2013, 0.694, 0.575], ["N", "4e", 0.4755, 0.2158, 0.7373], ["H", "4e", 0.0212, 0.0651, 0.4102], ["H", "4e", 0.2606, 0.025, 0.9662], ["H", "4e", 0.3187, 0.5923, 0.2964], ["H", "4e", 0.4415, 0.578, 0.9528], ["H", "4e", 0.4399, 0.1838, 0.3835]], "relaxed_in": "r²SCAN+rVV10", "starting_structure": "a measured one from the Crystallography Open Database"}, "ground_state": {"method": "r²SCAN+rVV10", "program": "dft", "energy_above_hull_meV_per_atom": 209, "magnetic_order": "none"}, "notes_on_the_results": {"notes": ["By Löwdin's projections, N1's p orbital along the axis of Vzz holds 1.15 electrons, and the two across it 1.44 each on average; N2's p orbital along the axis of Vzz holds 1.15 electrons, and the two across it 1.44 each on average. These counts move charge from anions to cations, so they compare only between sites with like neighbours, and to about 0.03 electron. In our tests such counts followed large changes of a gradient, but not always those of about 10%."]}, "run_times": {"this_property": ["r²SCAN+rVV10 single point with electric field gradients (60 atoms, 81 k-points): 22 s on 16 vCPUs (AMD EPYC).", "r²SCAN+rVV10 single point (60 atoms, 81 k-points): 34 s on 16 vCPUs (AMD EPYC).", "Together these used 15 vCPU-minutes."]}}